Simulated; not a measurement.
{"formula": "Li3RhH6", "space_group": "Pnma", "property": "surface energy and band edges", "of": {"face": "(0 0 1)", "termination": "H, with half a plane of Li at 0.11 Å and 2 H at 0.76 Å beneath it as cut"}, "method": {"name": "r²SCAN on a slab, with HSE06 for the band edges that are marked so", "program": "dft", "known_error": "In our tests on ten faces, ionisation energies were on average 0.4 eV off in HSE06 and 0.8 in r²SCAN, and up to 1.1 and 1.7 too low (MgO), and seven faces' affinities 0.3 and 0.4 eV off on average, and up to 0.9 and 1.2; the surface energy is untested."}, "notes": ["The cut isn't flat, but goes round some atoms.", "The cut breaks 20.1 Li–H (1.84 to 2.08 Å) bonds per nm², for the two new faces together.", "The slab is bare and stoichiometric. A learned potential (PET-OMat) chose its cut and starting positions, from which r²SCAN relaxed it, with its middle held. A reconstruction may have been missed.", "The remaining notes are on the crystal's structure and ground state.", "The gap in r²SCAN is typically 20 to 30% too narrow, by our tests."], "caution": "Some of these results are doubtful; see the notes after them.", "structure": {"cell": {"a": 8.43, "b": 4.729, "c": 8.467}, "sites": [["Li", "4c", 0.0427, 0.25, 0.1299], ["Li", "4c", 0.2236, 0.25, 0.7479], ["Li", "4c", 0.3995, 0.25, 0.0229], ["Rh", "4c", 0.2258, 0.25, 0.3967], ["H", "4c", 0.1171, 0.25, 0.5578], ["H", "4c", 0.3286, 0.25, 0.2345], ["H", "8d", 0.106, 0.0079, 0.3244], ["H", "8d", 0.1546, 0.5037, 0.9665]], "relaxed_in": "r²SCAN", "starting_structure": "a calculated one from the Materials Project", "slab": {"atoms": 120, "thickness_A": 25.4, "surface_cell": {"a": 4.73, "b": 8.43, "gamma": 90.0}}}, "values": {"surface_energy_J_per_m2": 0.42, "ionisation_energy_eV": 5.59, "electron_affinity_eV": 2.71, "ionisation_energy_hse06_eV": 5.97, "electron_affinity_hse06_eV": 2.46, "gap_at_face_eV": 2.88, "tensile_surface_stress_averaged_over_directions_N_per_m": 0.3, "outer_atoms_move_out_from_slab_middle_A": {"H": -0.09}}, "ground_state": {"method": "r²SCAN", "program": "dft", "energy_above_hull_meV_per_atom": 0, "magnetic_order": "none"}, "notes_on_the_results": {"notes": ["Relaxed in a learned potential, the crystal itself gains a little by distorting, which may have lowered this surface energy by up to 0.03 J/m².", "Another cut of this face gives 0.47 J/m²."]}, "run_times": {"this_property": ["The learned potential PET-OMat, first guess at the structure, which DFT may not use (40 atoms): 13 s on 4 vCPUs (AMD EPYC).", "The learned potential PET-OMat, screening and relaxations of candidate slabs, 4 runs: from 3.0 min (at most 128 atoms, 1 face) to 13 min (at most 128 atoms, 9 faces) on 16 vCPUs, summing to 32 min.", "r²SCAN relaxation in a fixed cell, 8 runs (8 k-points, cell with vacuum): from 18 s (80 atoms, 5 steps) to 32 s (120 atoms, 5 steps) on 16 vCPUs, summing to 3.2 min.", "r²SCAN single point, 11 runs (cell with vacuum): from 8 s (80 atoms, 6 k-points) to 20 s (120 atoms, 10 k-points) on 16 vCPUs, summing to 2.6 min.", "r²SCAN single point, 4 runs: from 8 s (40 atoms, 45 k-points) to 31 s (80 atoms, 6 k-points, cell with vacuum) on 4 vCPUs (AMD EPYC), summing to 63 s.", "r²SCAN single point with band energies, 4 runs (120 atoms, cell with vacuum): from 30 s (15 k-points, bands at 22 k-points) to 51 s (10 k-points, bands at 18 k-points) on 16 vCPUs (AMD EPYC), summing to 2.7 min.", "r²SCAN single point with band energies (40 atoms, 45 k-points, bands at 1 k-point): 10 s on 4 vCPUs (AMD EPYC).", "HSE06 single point with band energies (40 atoms, 45 k-points, bands at 1 k-point): 27 s on 16 vCPUs (AMD EPYC).", "HSE06 single point, 4 runs (80 atoms, 6 k-points, cell with vacuum): 44 to 52 s each on 16 vCPUs (AMD EPYC), summing to 3.2 min.", "Together these used 12 vCPU-hours.", "These runs were for 4 cuts of its faces together."]}}